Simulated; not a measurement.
{"formula": "PdF3", "space_group": "P321", "property": "dielectric response", "method": {"name": "PBEsol+U (U = 3.5 eV on Pd) perturbation theory, at 0 K", "program": "dft", "known_error": "In our tests of PBEsol on magnetic insulators, nearly all with a U, the electronic permittivity was typically 17% above the measured one (17 crystals, whose mean errors ran from 5 to 40%), and the static one typically 15% off, mostly too high, and at worst by about 43% (19, many measured at room temperature), but no tested crystal had a moment on a 4d or 5d metal."}, "notes": ["HSE06, or a U, can also open a gap in a crystal that is really a metal, and an insulator's response then doesn't apply to it.", "The remaining notes are on the crystal's structure and ground state.", "A real form can lie above another if it is made at high pressure or temperature. DFT can also misrank two forms, as r²SCAN puts rutile above anatase, and hcp Co above bcc.", "Without a U, r²SCAN can turn an insulating oxide or halide with moments into a metal.", "r²SCAN can give a metal moments that are too large, or that the real one lacks, and can choose the wrong order."], "caution": "Some of these results are doubtful; see the notes after them.", "values": {"static_permittivity": null, "electronic_permittivity": null, "ionic_permittivity": null, "refractive_index": null, "principal_refractive_indices": null, "birefringence": null, "reflectance_below_the_gap": null, "electronic_polarisability_Å3_per_formula_unit": null, "static_permittivity_tensor": null, "electronic_permittivity_tensor": null, "born_charges_e": null, "infrared_active_frequencies_cm-1": null, "permittivity_that_each_adds": null, "other_optical_frequencies_cm-1": null, "highest_polar_longitudinal_frequency_cm-1": null}, "structure": {"cell": {"a": 5.213, "c": 7.256}, "sites": [["Pd", "1a", 0, 0, 0], ["Pd", "2d", "1/3", "2/3", 0.3424], ["F", "3f", 0.6252, 0, 0.5], ["F", "6g", 0.0641, 0.3406, 0.1847]], "relaxed_in": "r²SCAN", "starting_structure": "a calculated one from the Materials Project"}, "ground_state": {"method": "r²SCAN", "program": "dft", "energy_above_hull_meV_per_atom": 69, "magnetic_order": "ferrimagnetic"}, "notes_on_the_results": {"notes": ["No permittivity is given. In r²SCAN the gap is under 0.3 eV, so the crystal was relaxed again in PBEsol+U, with a U of 3.5 eV on Pd. These results are for that crystal, and the structure that is given is the one from which it began. The new cell is 1.1% smaller. In PBEsol+U the crystal has no gap, so it screens a steady field completely.", "The crystal has no gap in r²SCAN, and a separate run found one of 0.22 eV in HSE06. That gap is from a start with the d or f orbitals filled another way, which ends 4 meV per atom below the usual start, with no atom moved. A run from such a start needn't keep the magnetic order.", "The remaining notes are on the crystal's structure and ground state.", "The crystal lies 69 meV per atom above another structure of this formula, one from our own calculations in space group R-3.", "The Pd ions lie on a symmetry axis and, by a rough count from the net moment, may have their d level partly filled. Uniform strains that split it led to no clearly lower state, but no run started from a Jahn–Teller distortion that alternates from ion to ion. So r²SCAN could have missed a gap that needs such a distortion, or an order of the orbitals or charges."]}, "run_times": {"this_property": ["PBEsol+U single point, 12 runs (12 atoms, spin-polarised): from 8 s (36 k-points, light settings) to 24 s (72 k-points) on 4 vCPUs (AMD EPYC), summing to 2.6 min.", "PBEsol+U single point (12 atoms, 700 k-points, spin-polarised): 20 s on 16 vCPUs (AMD EPYC).", "PBEsol+U search for the lowest filling of the orbitals, 2 runs (12 atoms, 18 k-points, spin-polarised, light settings): 6 to 21 s each on 4 vCPUs (AMD EPYC).", "PBEsol+U relaxation (12 atoms, 240 k-points, spin-polarised, 7 steps): 19 s on 16 vCPUs (AMD EPYC).", "PBEsol+U single point with band energies, 4 runs (12 atoms, 700 k-points, spin-polarised): from 14 s (bands at 8 k-points) to 64 s (bands at 560 k-points) on 16 vCPUs (AMD EPYC), summing to 2.2 min.", "Together these used 58 vCPU-minutes."]}}